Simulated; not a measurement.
{"formula": "Ti3Ru2Pt", "space_group": "P4/mmm", "property": "plasma frequency and Fermi velocity", "method": {"name": "r²SCAN", "program": "The DFT code and BoltzTraP2 26.3.1", "known_error": "In our tests on 28 metals, its plasma frequencies missed the measured ones by 13% in the median and were mostly too high, most of all in the magnets Fe and FeSn, at 1.7 and 2.6 times the measured."}, "notes": ["BoltzTraP2 interpolated the bands from 528 irreducible k-points. The sums over the Fermi surface are at 300 K, without spin–orbit coupling. The plasma frequency is Drude's, unscreened. All electrons are taken to have one mean free path λ, which isn't calculated. Correlations that make electrons heavier are left out."], "structure": {"cell": {"a": 3.126, "c": 9.095}, "sites": [["Ti", "1a", 0, 0, 0], ["Ti", "2g", 0, 0, 0.327], ["Ru", "2h", 0.5, 0.5, 0.1675], ["Pt", "1d", 0.5, 0.5, 0.5]], "relaxed_in": "r²SCAN", "starting_structure": "a calculated one from the Alexandria database"}, "values": {"plasma_frequency_eV": 4.02, "rms_fermi_velocity_1e5_m_per_s": 3.41, "resistivity_times_mean_free_path_1e-16_ohm_m2": 11.5, "lowest_plasma_frequency_eV": 2.81, "highest_plasma_frequency_eV": 4.51, "resistivity_times_mean_free_path_along_best_axis_1e-16_ohm_m2": 9.04, "resistivity_times_mean_free_path_along_worst_axis_1e-16_ohm_m2": 25.2}, "ground_state": {"method": "r²SCAN", "program": "dft", "energy_above_hull_meV_per_atom": 73, "magnetic_order": "none"}, "notes_on_the_results": {"notes": ["The plasma frequency is 4.51 eV in the ab plane and 2.81 along c, with a root mean square of 4.02. On their own k-mesh, these sums have 0.79 states per eV and atom at the Fermi level.", "The resistivity times λ is 9.04 × 10⁻¹⁶ Ω m² in the ab plane and 25.2 along c, with a harmonic mean of 11.5."]}, "run_times": {"this_property": ["r²SCAN single point with band energies, 4 runs (6 atoms, 486 k-points): from 9 s (bands at 98 k-points) to 28 s (bands at 320 k-points) on 4 vCPUs (AMD EPYC), summing to 76 s.", "r²SCAN single point with band energies (6 atoms, 486 k-points, bands at 528 k-points): 9 s on 16 vCPUs (AMD EPYC).", "BoltzTraP2, band interpolation and Boltzmann transport, 3 runs (6 atoms, 7 bands): from 6 s (98 irreducible k-points) to 6 s (528 irreducible k-points) on 4 vCPUs (AMD EPYC), summing to 18 s.", "Together these used 8.7 vCPU-minutes."]}}